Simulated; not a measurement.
{"material": "amorphous W₆₇B₃₃", "nominal_atomic_percent": {"B": 33.0, "W": 67.0}, "how_its_cells_were_made": "The learned potential PET-MAD-S 1.6 cooled 6 melts of about 100 atoms (starting temperature 4500 K) at 120 K/ps, with its pressure corrected to DFT's, to 45% of their starting temperature, and then to 300 K in a few ps. VASP, in r²SCAN at one k-point, without spin, then relaxed each glass's atoms and volume at 0 K. So fast a quench leaves more disorder than a real glass has, and the composition may really crystallise or unmix.", "cell": "Number 3 of 6. One cell's values scatter about the glass's.", "atoms_in_the_cell": {"B": 32, "W": 65}, "structure": {"method": "A learned potential's quench, relaxed in r²SCAN by VASP.", "cubic_cell_side_angstrom": 10.761, "positions_angstrom": {"B": [[0.73, 5.74, 8.54], [5.36, 7.29, 4.62], [8.0, 4.32, 6.43], [4.83, 7.51, 9.1], [6.67, 3.93, 5.15], [4.19, 0.4, 6.07], [2.28, 7.17, 1.53], [2.66, 9.33, 8.69], [0.81, 0.27, 10.48], [6.01, 6.14, 8.91], [0.81, 7.74, 4.47], [9.34, 5.62, 5.94], [6.16, 6.45, 3.17], [4.26, 5.57, 8.63], [8.64, 1.61, 4.15], [9.08, 1.65, 9.6], [0.39, 3.03, 5.32], [9.57, 0.53, 8.3], [1.94, 2.55, 2.61], [10.69, 9.0, 3.69], [5.21, 0.02, 9.42], [1.27, 4.13, 8.9], [2.37, 8.75, 6.92], [3.65, 3.3, 6.69], [9.79, 5.97, 0.72], [7.4, 4.16, 1.42], [6.13, 1.18, 1.91], [9.16, 8.86, 2.88], [9.03, 4.11, 1.08], [3.95, 3.84, 0.54], [7.48, 10.68, 6.33], [9.16, 2.49, 2.66]], "W": [[9.11, 3.76, 4.54], [0.43, 5.47, 4.59], [4.62, 9.52, 7.72], [2.92, 0.71, 4.14], [8.99, 10.26, 4.69], [1.42, 8.78, 10.69], [3.82, 6.18, 0.02], [0.7, 10.02, 8.15], [9.99, 4.28, 9.85], [2.02, 1.72, 6.52], [8.64, 8.14, 0.89], [1.91, 3.02, 0.35], [2.38, 3.59, 4.62], [4.93, 6.87, 6.85], [7.96, 3.17, 8.37], [7.75, 5.6, 10.45], [5.69, 4.37, 7.17], [7.26, 0.37, 8.54], [8.32, 5.8, 2.55], [4.1, 9.17, 10.54], [4.25, 2.5, 2.54], [4.77, 10.1, 2.24], [10.01, 1.4, 6.35], [1.04, 9.82, 5.46], [0.08, 4.08, 2.34], [4.78, 5.01, 4.39], [10.51, 4.16, 7.11], [4.21, 9.18, 5.05], [9.38, 10.12, 10.14], [0.16, 7.1, 2.31], [10.67, 10.05, 1.7], [7.42, 2.05, 6.04], [0.23, 1.48, 3.72], [4.77, 1.63, 0.13], [10.05, 7.41, 9.35], [5.71, 4.05, 9.78], [4.18, 7.41, 2.69], [7.21, 6.07, 5.14], [2.52, 5.12, 6.96], [6.86, 2.94, 3.18], [4.92, 1.59, 7.78], [1.19, 5.84, 0.04], [7.61, 2.31, 0.36], [3.34, 3.38, 8.9], [2.12, 9.0, 2.94], [6.1, 0.29, 4.29], [8.26, 0.35, 2.27], [9.32, 7.6, 4.81], [4.89, 2.39, 5.22], [9.16, 9.25, 7.27], [8.16, 6.19, 7.78], [0.32, 7.14, 6.79], [6.93, 8.53, 3.3], [10.24, 1.86, 0.79], [6.99, 8.26, 9.04], [2.33, 0.55, 1.44], [0.42, 1.96, 8.9], [2.51, 7.21, 8.64], [2.7, 4.97, 2.32], [5.47, 4.9, 1.77], [2.78, 6.93, 4.96], [6.07, 7.48, 0.83], [2.82, 0.61, 9.37], [6.64, 10.24, 0.35], [6.87, 8.64, 6.08]]}}, "density": {"method": "The volume that VASP's r²SCAN gave after the learned potential's quench.", "known_error": "Against 31 measured amorphous metals it was 3% high on average, and its root-mean-square error in a change was 9%.", "g_per_cm3": 16.4}, "resistivity": {"method": "Calculated by the Kubo–Greenwood formula, in r²SCAN without spin, by our plane-wave PAW DFT code, at 500 eV on a shifted 3×3×3 mesh. The formula's delta function is broadened to a half-width of 0.1 eV at 1/e of its height. The conductivity is averaged over the axes. The structure is VASP's relaxed one, with no thermal motion, so the temperature enters only by the Fermi function. Spin–orbit coupling, localisation beyond the cell, and a real sample's impurities, voids and surfaces are left out.", "known_error": "It narrowly missed our bar on 93 measured amorphous metals with under 40% of Mn, Fe and Co. It was about 10% low on average, and the root-mean-square error of the logarithm was 26% (32% among films), against 53% for one constant. By a split made afterwards, the 71 that are based on transition metals give 21% against 28%, with 83% of clearly different pairs in the right order, where our bar is 85%. All ten that measure over 300 µΩ cm came out at 0.4 to 0.7 of that. Only one of the 93 held nitrogen, and none was a boride or phosphide of an early transition metal.", "at_300_k_microohm_cm": 156.0, "at_other_broadenings_microohm_cm": {"0.05 eV": 162.0, "0.2 eV": 159.0, "0.4 eV": 156.0}, "notes_on_the_results": {"cautions": ["Among the checked alloys that were calculated at 100 to 200 µΩ cm, one constant did as well as this method (22%), so a small difference from another such alloy may not be real."]}}, "density_of_states": {"method": "Our sums over the same levels, in r²SCAN without spin, by our plane-wave PAW DFT code, each broadened by exp(−x²/s²) with s = 0.15 eV, and counting both spins.", "known_error": "It wasn't checked against measurements. A measured Sommerfeld coefficient is larger than the bare one, by the electrons' coupling to vibrations and spins.", "at_the_fermi_level_per_ev_and_atom": 0.43}, "run_times": ["r²SCAN ground state and Kubo–Greenwood sums in our DFT code (97 atoms): 129 s on 16 vCPUs (AMD EPYC)."]}